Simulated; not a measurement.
{"formula": "MnNpBr6", "space_group": "R-3", "property": "refractive index and optical absorption", "method": {"name": "r²SCAN+U+rVV10 by independent particles, moved to HSE06's gap, without excitons, local fields, phonons or spin–orbit coupling", "program": "dft", "known_error": "We have no test on magnets, and in our tests on 54 other crystals with direct gaps over 1.2 eV, it missed the refractive index measured below the gap by 3% on average."}, "notes": ["Spin–orbit coupling, which is left out, splits a partly filled f shell, and may change the gap and this spectrum markedly.", "The onsets share the error of HSE06's gap. We have no test on such magnets, and in our tests on four magnetic dioxides of actinides HSE06 missed the measured gap by 0.3 eV on average.", "Coordinates of k are in the reciprocal axes of the conventional cell.", "The remaining notes are on the crystal's structure and ground state.", "A partly filled 5f shell has several states in r²SCAN, and a calculation can end in one that is up to 0.1 eV per atom above the lowest, with another gap and another ranking of the magnetic orders.", "The ground state's moments on neptunium are the spins alone, without the orbital moments that spin–orbit coupling brings. The real moments on neptunium, and their order, may be quite different, or they may vanish.", "r²SCAN puts the filled 5f levels of neptunium too high and the empty ones too low, so the real gap may be much wider than r²SCAN's, as it was by 1.5 to 2 eV in our tests of three dioxides.", "r²SCAN+U+rVV10 can choose the wrong magnetic order, or give one to a crystal that really has none."], "structure": {"cell": {"a": 6.7, "c": 18.705}, "sites": [["Mn", "3a", 0, 0, 0], ["Np", "3b", 0, 0, 0.5], ["Br", "18f", 0.0053, 0.335, 0.7481]], "relaxed_in": "r²SCAN+U+rVV10 (U = 1.7 eV on Mn)", "starting_structure": "a calculated one from the Alexandria database"}, "values": {"refractive_index_at_long_wavelengths": 2.07, "electronic_permittivity": 4.29, "refractive_index_at_589_nm": 2.2, "refractive_index_at_589_nm_by_polarisation": {"across c": 2.19, "along c": 2.23}, "birefringence_at_long_wavelengths": 0.02, "birefringence_at_589_nm": 0.034, "abbe_number": null, "onset_of_direct_absorption_at_1_per_μm_eV": 2.56, "onset_above_band_gap_eV": 0.13, "onset_of_direct_absorption_at_10_per_μm_eV": 2.75, "direct_absorption_at_589_nm_per_μm": 0, "efficiency_of_an_ideal_solar_cell_0.5_μm_thick_by_direct_absorption_percent": 11.0}, "ground_state": {"method": "r²SCAN+U+rVV10", "program": "dft", "energy_above_hull_meV_per_atom": 12, "magnetic_order": "ferromagnetic"}, "notes_on_the_results": {"notes": ["Every transition is moved up by 1.11 eV, which makes the least direct gap 2.48 eV, as in HSE06. The band gap in HSE06 is 2.43 eV, and without phonons nothing is absorbed between the two.", "The transition across r²SCAN+U+rVV10's least direct gap, at the zone-boundary point k = (0.5, 0, 0.5), is forbidden or nearly so: its Kane energy 2|p|²/m is under 0.01 eV. The first transition at that point whose mean Kane energy is 1 eV or more lies 2.65 eV higher.", "The polarisations' onsets lie close together: their spread, from where one reaches 1 per μm to where all do, is 0.01 eV.", "Up to 9 eV, the mean ε₂, smoothed by 0.1 eV, has 5 peaks, of which the lowest in energy and the most prominent are 1.4 at 2.8 eV, 2.9 at 5.1 eV, 3.5 at 5.7 eV and 3.8 at 7.0 eV.", "The mean index rises by 0.2631 from 656 to 486 nm, for an Abbe number of 4.6, which doesn't count, since the crystal absorbs at or near those wavelengths.", "Sunlight (AM1.5G) offers 7.1 mA/cm² above the band gap of 2.43 eV, of which a film 500 nm thick on a mirror, with no reflection at its front, absorbs 5.7. With only the radiative loss of a perfect absorber with that gap, a film's efficiency would be 11.0%.", "In a magnet one shift for all transitions is crude, and those within an ion's own shell, which colour many such crystals, are missing. With Np, spin–orbit coupling could lower the edge by anything from almost nothing to about 1.2 eV, and no value from this spectrum is corrected for that. If p, d or f levels of Np form a band edge, spin–orbit coupling mixes them, which can brighten a weak or forbidden transition, though not one that parity forbids. r²SCAN+U+rVV10 misplaces the f levels of Np, so the transitions from or to them are unreliable."]}, "run_times": {"this_property": ["HSE06 single point with band energies, 2 runs (8 atoms, 3×3×3 k-mesh, bands at 7 k-points, spin-polarised): 3.6 to 4.0 min each on 16 vCPUs (Intel Xeon).", "PBEsol+U single point, 2 runs (8 atoms, 12 k-points, spin-polarised): 9 to 68 s each on 4 vCPUs (Intel Xeon).", "PBEsol+U search for the lowest filling of the orbitals (8 atoms, 12 k-points, spin-polarised, light settings): 82 s on 4 vCPUs (Intel Xeon).", "r²SCAN+U+rVV10 single point with independent-particle optics, 2 runs (8 atoms, 180 k-points, spin-polarised): 65 s (1 k-point for the optics, 31 empty bands) and 12 min (60 empty bands, k·p interpolation between the k-points) on 16 vCPUs.", "Together these used 5.6 vCPU-hours."]}}